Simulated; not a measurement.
{"guest": "I", "face": "Ir(111)", "about": "I in place of Ir, from the face inwards. That bears on whether it gathers at the face of a growing film of Ir, or is buried in it. The face was cut from the crystal with a = 3.86 Å.", "method": "Plane-wave PAW DFT in VASP 6.6.1, with its usual datasets at 450 eV. rev-vdW-DF2 made the structures, from the proposals of the learned potential PET-MAD. RPBE, BEEF-vdW and r²SCAN+rVV10 are single points on those, with all lengths scaled to each one's own lattice. The face is an ideal one, in a small cell with no other defect, and energies are electronic unless they say otherwise. The slab is Ir54, 11.1 Å thick with its lowest 18 atoms held, in a cell of 0.58 nm² by 24.6 Å. Its k-mesh is 3×3 for structures and 4×4 shifted for energies, which are extrapolated from a Gaussian smearing of 0.2 eV, and have a dipole correction. The slab's runs have no spin, and each state was tested for a magnet from one start in rev-vdW-DF2. Against rev-vdW-DF2's, lengths are +0.7% in RPBE, +0.6% in BEEF-vdW, -0.4% in r²SCAN+rVV10. The guest is counted from HI less ½ H2, in the gas, and the atom that it replaces from solid Ir.", "search": "One Ir atom was replaced in each of 3 of its planes. At each site, PET-MAD relaxed 32 starts up to 1.5 Å off the site, and DFT the lowest one or two that stayed within 2.4 Å of it and left the other atoms on theirs. Any structure in which whole planes of the film had slid was set aside, even if lower, since these values are for the unfaulted film. The guest may be lower between the atoms, on top of the face, or where a neighbour has filled the site, none of which is sought here, and nor is any barrier.", "known_errors": ["Our check against measurements, mostly quoted ones, had only lone atoms in pure metals, with no halogen and only two on a lattice site. It added the interstitials' zero-point energies. For the deepest H's energy against the enthalpy of solution in the bulk, in 14 cases (H), rev-vdW-DF2 was off by a mean 0.11 eV (24% of their mean size), and by 21% in the changes between them, which met our mark. The first figure is 42% in RPBE, 52% in BEEF-vdW and 23% in r²SCAN+rVV10. For the face's state against the deepest, beside the enthalpy of segregation, in 15 cases (C, S, Si and H), rev-vdW-DF2 was off by a mean 0.29 eV (23% of their mean size), and by 56% in the changes between them, which missed our mark. The first figure is 25% in RPBE, 25% in BEEF-vdW and 30% in r²SCAN+rVV10. Those on a lattice site were off by 0.70 eV (50%) and 0.75 eV (79%), against measurements that we had marked beforehand as weak.", "In random samples, the differences between a case's states and tops moved by a mean 0.01 eV (1% of their mean size) and at most 0.10 eV, in 174 cases, with two more k-points each way in rev-vdW-DF2. Lone atoms' formation energies then moved by a mean 0.01 eV (1% of their mean size) and at most 0.14 eV, in 171 cases. The Bader charges' grid wasn't tested.", "Our DFT code, a second code with its own datasets, differed on the energies between states and tops by a mean 0.02 eV (1% of their mean size) and at most 0.14 eV, in 122 cases, and in r²SCAN+rVV10 by a mean 0.02 eV (1% of their mean size) and at most 0.15 eV, in 122 cases. It didn't repeat the formation energies.", "On lattice sites, a larger slab moved those differences in rev-vdW-DF2 by a mean 0.11 eV (13% of their mean size) and at most 0.53 eV, in 18 cases, and the formation energies by a mean 0.09 eV (5% of their mean size) and at most 0.59 eV, in 20 cases.", "Between the atoms, a larger slab moved those differences in rev-vdW-DF2 by a mean 0.08 eV (4% of their mean size) and at most 0.37 eV, in 9 cases, and the formation energies by a mean 0.05 eV (4% of their mean size) and at most 0.20 eV, in 9 cases.", "With three times the starts, on the same potential, 1 of 119 states and 1 of 15 tops were new or over 0.05 eV lower."], "sites": [{"site_under_the_outermost_atoms_Å": 0.0, "the_guest_lies": "beside or over the vacancy, rather than in it", "formation_energy_eV": {"rev-vdW-DF2": -0.46, "RPBE": 0.14, "BEEF-vdW": -0.28, "r²SCAN+rVV10": -0.44, "range": "0.60 eV, 182% of their mean size", "signs": "differ"}, "energy_over_that_at_4.4_Å_eV": {"rev-vdW-DF2": -4.73, "RPBE": -4.78, "BEEF-vdW": -4.67, "r²SCAN+rVV10": -5.22, "range": "0.55 eV, 11% of their mean size", "signs": "agree"}, "in_rev-vdW-DF2": {"move_off_the_site_Å": 2.11, "height_over_the_clean_face's_outermost_atoms_Å": 1.82, "nearest_neighbours_Å": {"Ir": [2.65, 2.65]}, "bader_charge_e": 0.07, "largest_move_of_a_film_atom_Å": 0.07, "it_and_its_neighbours_Å": "I 0.00 0.00 1.82; Ir 1.86 -0.57 0.01; Ir 0.44 1.89 0.01"}}, {"site_under_the_outermost_atoms_Å": 2.2, "the_guest_lies": "in the site", "formation_energy_eV": {"rev-vdW-DF2": 3.8, "RPBE": 4.42, "BEEF-vdW": 3.93, "r²SCAN+rVV10": 4.27, "range": "0.62 eV, 15% of their mean size", "signs": "agree"}, "energy_over_that_at_4.4_Å_eV": {"rev-vdW-DF2": -0.47, "RPBE": -0.5, "BEEF-vdW": -0.46, "r²SCAN+rVV10": -0.51, "range": "0.05 eV, 10% of their mean size", "signs": "agree"}, "in_rev-vdW-DF2": {"move_off_the_site_Å": 0.31, "height_over_the_clean_face's_outermost_atoms_Å": -1.87, "nearest_neighbours_Å": {"Ir": [2.66, 2.66, 2.66, 2.78, 2.78, 2.78, 2.78, 2.78, 2.78, 3.02, 3.02, 3.02]}, "bader_charge_e": 0.67, "largest_move_of_a_film_atom_Å": 0.22, "it_and_its_neighbours_Å": "I 0.00 0.00 -1.87; Ir 1.48 -0.85 0.17; Ir -1.48 -0.85 0.17; Ir 0.00 1.70 0.17; Ir -1.38 2.39 -2.18; Ir 1.39 2.39 -2.18; Ir -2.76 0.01 -2.18; Ir 2.76 0.01 -2.18; Ir -1.37 -2.39 -2.18; Ir 1.37 -2.39 -2.18; Ir -1.38 0.80 -4.44; Ir 1.38 0.80 -4.44; Ir 0.00 -1.60 -4.44"}}, {"site_under_the_outermost_atoms_Å": 4.4, "the_guest_lies": "in the site", "formation_energy_eV": {"rev-vdW-DF2": 4.27, "RPBE": 4.92, "BEEF-vdW": 4.39, "r²SCAN+rVV10": 4.78, "range": "0.65 eV, 14% of their mean size", "signs": "agree"}, "in_rev-vdW-DF2": {"move_off_the_site_Å": 0.05, "height_over_the_clean_face's_outermost_atoms_Å": -4.34, "nearest_neighbours_Å": {"Ir": [2.77, 2.77, 2.77, 2.77, 2.77, 2.77, 2.81, 2.81, 2.81, 2.83, 2.83, 2.83]}, "bader_charge_e": 0.57, "largest_move_of_a_film_atom_Å": 0.15, "it_and_its_neighbours_Å": "I 0.00 0.00 -4.34; Ir -2.77 0.00 -4.36; Ir -1.38 2.40 -4.36; Ir 1.38 2.40 -4.36; Ir -1.39 -2.40 -4.36; Ir 1.39 -2.40 -4.36; Ir 2.77 0.00 -4.36; Ir 0.00 1.61 -2.04; Ir 1.40 -0.81 -2.04; Ir -1.40 -0.81 -2.04; Ir -1.39 0.80 -6.67; Ir 1.39 0.80 -6.67; Ir 0.00 -1.61 -6.67"}}], "doubts": ["Some of these results are doubtful; see the notes after them."], "notes_on_the_results": {"doubts": ["The state at 0.0 Å isn't the lowest that was found. A structure with the guest over 2.4 Å from the site lies 0.05 eV lower, in rev-vdW-DF2 on the structures' mesh, and such structures weren't sought for themselves."]}, "run_times": ["a search with the learned potential PET-MAD, 4 runs (54 atoms): 49 to 121 s each on 16 vCPUs (AMD EPYC, Intel Xeon).", "rev-vdW-DF2 single point on a slab in our DFT code, 4 runs (54 atoms): 49 to 107 s each on 16 vCPUs (AMD EPYC, Intel Xeon).", "r²SCAN+rVV10 single point on a slab in our DFT code, 4 runs (54 atoms): 128 to 315 s each on 16 vCPUs (AMD EPYC, Intel Xeon)."]}